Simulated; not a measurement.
{"formula": "Tl3TbAc2Te6", "space_group": "C2/m", "property": "effective masses", "method": {"name": "r²SCAN+rVV10 without spin–orbit coupling or phonons, as the bare bands' conductivity masses, averaged over each edge's carriers at 300 K", "program": "Our DFT code and BoltzTraP2 26.3.1", "known_error": "We have no test with 4f electrons in the core, and in our tests against HSE06 with spin–orbit coupling, r²SCAN's mean masses were 8% off for the electrons of 12 semiconductors and 13% off for the holes of nine, which were mostly too light."}, "notes": ["A carrier's mass is the harmonic mean over directions.", "The distance to the next band is the least at one k-point, among the states within 0.1 eV of the edge.", "Spin–orbit coupling on its heavy atoms can change the masses markedly.", "Real 4f levels, which are left out, can lie within the gap, and then take the place of a band edge.", "Coordinates of k are in the reciprocal axes of the conventional cell.", "The remaining notes are on the crystal's structure and ground state.", "Tb is calculated as trivalent, with its 4f electrons held in the core, so their moment and levels are left out. Its PAW file is pslibrary's, regenerated with an added f projector that was set by agreement with VASP.", "The gap in r²SCAN+rVV10 is typically 20 to 30% too narrow, by our tests.", "With spin–orbit coupling a gap in r²SCAN+rVV10 is usually too narrow, so it needn't be nearer the real one than the gap without.", "The ground state's values with spin–orbit coupling are our DFT code's without it, plus the changes that VASP finds in r²SCAN, since our DFT code can't add it with our PAW files that hold 4f electrons in the core."], "caution": "The crystal's structure or ground state is in some doubt; see the notes after the results.", "values": {"electron_mass_mₑ": 0.65, "electron_masses_by_direction_mₑ": {"at 4° from a": 0.38, "along b": 0.82, "at 4° from the normal to the ab plane": 1.3}, "electron_density_of_states_mass_mₑ": 1.8, "effective_density_of_conduction_states_at_300_K_per_cm3": 5.9e+19, "conduction_bottom_at": "zone-boundary point k = (0.5, 0.5, −0.5)", "distance_to_the_next_conduction_band_eV": 0.17, "hole_mass_mₑ": 0.28, "hole_masses_by_direction_mₑ": {"at 8° from the normal to the ab plane": 0.24, "across that direction": 0.3}, "hole_density_of_states_mass_mₑ": 0.26, "effective_density_of_valence_states_at_300_K_per_cm3": 3.4e+18, "valence_top_at": "zone-boundary point k = (0, 0, 0.5)", "distance_to_the_next_valence_band_eV": 0.83}, "structure": {"cell": {"a": 8.086, "b": 13.981, "c": 8.472, "beta": 108.51}, "sites": [["Tl", "2a", 0, 0, 0], ["Tl", "4g", 0, 0.3291, 0], ["Tb", "2d", 0, 0.5, 0.5], ["Ac", "4h", 0, 0.1659, 0.5], ["Te", "4i", 0.2621, 0, 0.7303], ["Te", "8j", 0.2323, 0.3425, 0.725]], "relaxed_in": "r²SCAN+rVV10", "starting_structure": "a calculated one from the Alexandria database"}, "ground_state": {"method": "r²SCAN+rVV10", "program": "our DFT code", "energy_above_hull_meV_per_atom": 25, "magnetic_order_without_4f_moments": "none"}, "notes_on_the_results": {"notes": ["The remaining notes are on the crystal's structure and ground state.", "The ground state's band edges weren't searched for again with spin–orbit coupling, so its gap with that may be too wide."]}, "run_times": {"this_property": ["Our DFT code, r²SCAN+rVV10 single point with band energies, 6 runs (12 atoms, 3×3×3 k-mesh): from 30 s (bands at 39 k-points) to 1.8 min (bands at 320 k-points) on 16 vCPUs (Intel Xeon), summing to 8.0 min.", "BoltzTraP2, band interpolation and Boltzmann transport (12 atoms, 4 bands, 788 irreducible k-points): 25 s on 4 vCPUs (Intel Xeon).", "Together these used 2.2 vCPU-hours."]}}